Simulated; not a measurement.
{"formula": "YZr3F15", "space_group": "P-1", "property": "effective masses", "method": {"name": "r²SCAN without spin–orbit coupling or phonons, as the bare bands' conductivity masses, averaged over each edge's carriers at 300 K", "program": "The DFT code and BoltzTraP2 26.3.1"}, "notes": ["A carrier's mass is the harmonic mean over directions.", "The distance to the next band is the least at one k-point, among the states within 0.1 eV of the edge.", "A density-of-states mass gives the effective density of states at 300 K, and can lie under the conductivity mass where a band isn't parabolic.", "Values are capped at 50 mₑ. A heavier mass is only rough, and the interpolation's noise can make it far too light.", "The calculated cell is nearly 2 copies of a smaller one. That folds the bands, so the next band can be the same one, brought from another wavevector.", "The remaining notes are on the crystal's structure and ground state.", "The gap of a halide in r²SCAN is typically 25 to 35% too narrow, by our tests."], "caution": "Some of these results are doubtful; see the notes after them.", "structure": {"cell": {"a": 8.091, "b": 8.089, "c": 16.194, "alpha": 100.18, "beta": 100.1, "gamma": 100.06}, "sites": [["Y", "2i", 0.1769, 0.3241, 0.1257], ["Y", "2i", 0.2514, 0.819, 0.5881], ["Zr", "2i", 0.1751, 0.32, 0.6259], ["Zr", "2i", 0.2484, 0.2467, 0.8747], ["Zr", "2i", 0.2491, 0.2543, 0.3767], ["Zr", "2i", 0.2519, 0.825, 0.0874], ["Zr", "2i", 0.3237, 0.7548, 0.3375], ["Zr", "2i", 0.324, 0.7464, 0.8389], ["F", "2i", 0.0057, 0.7719, 0.6406], ["F", "2i", 0.0063, 0.7744, 0.1392], ["F", "2i", 0.0318, 0.7483, 0.4759], ["F", "2i", 0.046, 0.7539, 0.9853], ["F", "2i", 0.0528, 0.6896, 0.3237], ["F", "2i", 0.0647, 0.6798, 0.8237], ["F", "2i", 0.1503, 0.0609, 0.5933], ["F", "2i", 0.1519, 0.0398, 0.092], ["F", "2i", 0.1808, 0.536, 0.5769], ["F", "2i", 0.1886, 0.5654, 0.0748], ["F", "2i", 0.2216, 0.9946, 0.3601], ["F", "2i", 0.2262, 0.2222, 0.2497], ["F", "2i", 0.2243, 0.2197, 0.7462], ["F", "2i", 0.2224, 0.9901, 0.8638], ["F", "2i", 0.2474, 0.529, 0.7323], ["F", "2i", 0.2571, 0.5494, 0.2367], ["F", "2i", 0.2774, 0.5043, 0.8894], ["F", "2i", 0.2738, 0.5121, 0.3891], ["F", "2i", 0.2758, 0.272, 0.5047], ["F", "2i", 0.2833, 0.2747, 0.0016], ["F", "2i", 0.3118, 0.8525, 0.2211], ["F", "2i", 0.3252, 0.843, 0.7323], ["F", "2i", 0.355, 0.82, 0.4672], ["F", "2i", 0.351, 0.8125, 0.9738], ["F", "2i", 0.4459, 0.3445, 0.6568], ["F", "2i", 0.4622, 0.3518, 0.1613], ["F", "2i", 0.464, 0.0371, 0.1195], ["F", "2i", 0.4737, 0.0416, 0.6341], ["F", "2i", 0.4946, 0.7291, 0.1145], ["F", "2i", 0.496, 0.7112, 0.6082]], "relaxed_in": "r²SCAN", "starting_structure": "a calculated one from the Materials Project"}, "values": {"electron_mass_mₑ": 24, "electron_masses_by_direction_mₑ": {"at 3° from a": 11, "at 23° from b": "over 50", "at 11° from [111]": "over 50"}, "electron_density_of_states_mass_mₑ": 11, "effective_density_of_conduction_states_at_300_K_per_cm3": 8.6e+20, "distance_to_the_next_conduction_band_eV": 0.0, "hole_mass_mₑ": 22, "hole_masses_by_direction_mₑ": {"along b": 8.1, "at 10° from a": "over 50", "at 2° from the normal to the ab plane": "over 50"}, "hole_density_of_states_mass_mₑ": 12, "effective_density_of_valence_states_at_300_K_per_cm3": 1e+21, "distance_to_the_next_valence_band_eV": 0.01}, "ground_state": {"method": "r²SCAN", "program": "dft", "energy_above_hull_meV_per_atom": 0, "magnetic_order": "none"}, "notes_on_the_results": {"notes": ["Electrons: 10.7 mₑ at 3° from a, 58 at 23° from b and 77 at 11° from [111], with a harmonic mean of 24.3. Their density-of-states mass, with all bands and valleys, is 10.5 mₑ. At the edge's own wavevector, the next band lies 0.03 eV higher. Among the states within 0.1 eV of the edge, that vertical distance falls to zero.", "Holes: 8.11 mₑ along b, 84 at 10° from a and 320 at 2° from the normal to the ab plane, with a harmonic mean of 21.7. Their density-of-states mass, with all bands and valleys, is 11.6 mₑ. At the edge's own wavevector, the next band lies 0.04 eV lower. Among the states within 0.1 eV of the edge, that vertical distance falls to about 0.01 eV."], "on_the_method": {"known_error": "We have no test on bands as narrow as its electrons' and holes', whose masses depend strongly on the functional, and whose real carriers often hop as small polarons."}}, "run_times": {"this_property": ["r²SCAN single point with band energies, 6 runs (76 atoms, 12 k-points): from 54 s (bands at 32 k-points) to 4.8 min (bands at 160 k-points) on 16 vCPUs (Intel Xeon), summing to 19 min.", "BoltzTraP2, band interpolation and Boltzmann transport (76 atoms, 39 bands, 161 irreducible k-points): 5 s on 4 vCPUs (AMD EPYC).", "Together these used 5.0 vCPU-hours."]}}